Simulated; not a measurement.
{"formula": "In2O(PO4)", "space_group": "P-1", "property": "infrared spectrum", "method": {"name": "r²SCAN, from the harmonic vibrations at Γ and the Born charges", "program": "dft", "known_error": "In our tests of r²SCAN on 200 measured infrared and Raman lines of 41 crystals, half of the frequencies were within 1.6% and nine in ten within 7%, soft ones worst, but no intensity was compared with a measurement."}, "notes": ["By symmetry, the optical modes are 24Ag, seen in Raman spectra alone; and 21Au, seen in infrared spectra alone.", "The lines are at their harmonic, transverse frequencies. Stability away from Γ wasn't calculated. Intensities are areas, averaged over directions and for a mole of the formula as it's written. A relative one has the largest as 100, and is null where symmetry forbids the line. Only the main shares of the kinetic energy are given. A line with no motion named may still stretch bonds.", "The remaining notes are on the crystal's structure and ground state.", "The gap in r²SCAN is typically 20 to 30% too narrow, by our tests."], "values": {"infrared_active_lines": 21, "strongest_line_cm-1": 1022, "its_intensity_km_per_mol": 1143, "total_intensity_km_per_mol": 6089, "highest_polar_longitudinal_frequency_cm-1": 1128, "lines": [{"frequency_cm-1": 72, "symmetry": "Ag", "relative_intensity": null, "raman_active": true, "kinetic_energy": "In 94%"}, {"frequency_cm-1": 107, "symmetry": "Ag", "relative_intensity": null, "raman_active": true, "kinetic_energy": "In 90%"}, {"frequency_cm-1": 109, "symmetry": "Au", "relative_intensity": 6, "raman_active": false, "kinetic_energy": "In 86%"}, {"frequency_cm-1": 118, "symmetry": "Au", "relative_intensity": 5, "raman_active": false, "kinetic_energy": "In 84%"}, {"frequency_cm-1": 134, "symmetry": "Ag", "relative_intensity": null, "raman_active": true, "kinetic_energy": "In 91%"}, {"frequency_cm-1": 142, "symmetry": "Au", "relative_intensity": 17, "raman_active": false, "kinetic_energy": "In 44%, O 42%"}, {"frequency_cm-1": 145, "symmetry": "Ag", "relative_intensity": null, "raman_active": true, "kinetic_energy": "In 70%, O 21%"}, {"frequency_cm-1": 163, "symmetry": "Ag", "relative_intensity": null, "raman_active": true, "kinetic_energy": "In 54%, O 40%"}, {"frequency_cm-1": 165, "symmetry": "Au", "relative_intensity": 15, "raman_active": false, "kinetic_energy": "O 59%, In 35%"}, {"frequency_cm-1": 168, "symmetry": "Ag", "relative_intensity": null, "raman_active": true, "kinetic_energy": "In 50%, O 41%"}, {"frequency_cm-1": 186, "symmetry": "Au", "relative_intensity": 13, "raman_active": false, "kinetic_energy": "O 72%, In 21%"}, {"frequency_cm-1": 197, "symmetry": "Au", "relative_intensity": 3, "raman_active": false, "kinetic_energy": "In 56%, O 40%"}, {"frequency_cm-1": 204, "symmetry": "Ag", "relative_intensity": null, "raman_active": true, "kinetic_energy": "O 58%, P 24%, In 18%", "motion": "shifts PO₄ groups"}, {"frequency_cm-1": 218, "symmetry": "Ag", "relative_intensity": null, "raman_active": true, "kinetic_energy": "In 70%, O 27%"}, {"frequency_cm-1": 220, "symmetry": "Ag", "relative_intensity": null, "raman_active": true, "kinetic_energy": "O 89%", "motion": "turns PO₄ groups"}, {"frequency_cm-1": 230, "symmetry": "Au", "relative_intensity": 10, "raman_active": false, "kinetic_energy": "O 77%, In 17%"}, {"frequency_cm-1": 247, "symmetry": "Ag", "relative_intensity": null, "raman_active": true, "kinetic_energy": "O 72%, P 18%", "motion": "shifts PO₄ groups"}, {"frequency_cm-1": 260, "symmetry": "Au", "relative_intensity": 5, "raman_active": false, "kinetic_energy": "O 80%", "motion": "turns PO₄ groups"}, {"frequency_cm-1": 308, "symmetry": "Ag", "relative_intensity": null, "raman_active": true, "kinetic_energy": "O 71%, In 17%"}, {"frequency_cm-1": 333, "symmetry": "Au", "relative_intensity": 25, "raman_active": false, "kinetic_energy": "O 90%", "motion": "stretches In–O"}, {"frequency_cm-1": 346, "symmetry": "Ag", "relative_intensity": null, "raman_active": true, "kinetic_energy": "O 96%", "motion": "stretches In–O"}, {"frequency_cm-1": 350, "symmetry": "Au", "relative_intensity": 44, "raman_active": false, "kinetic_energy": "O 72%, In 21%", "motion": "stretches In–O"}, {"frequency_cm-1": 364, "symmetry": "Ag", "relative_intensity": null, "raman_active": true, "kinetic_energy": "O 74%", "motion": "stretches In–O"}, {"frequency_cm-1": 401, "symmetry": "Au", "relative_intensity": 16, "raman_active": false, "kinetic_energy": "O 93%", "motion": "stretches In–O"}, {"frequency_cm-1": 406, "symmetry": "Ag", "relative_intensity": null, "raman_active": true, "kinetic_energy": "O 98%", "motion": "stretches In–O"}, {"frequency_cm-1": 417, "symmetry": "Au", "relative_intensity": 10, "raman_active": false, "kinetic_energy": "O 95%", "motion": "bends PO₄ groups"}, {"frequency_cm-1": 423, "symmetry": "Ag", "relative_intensity": null, "raman_active": true, "kinetic_energy": "O 97%", "motion": "bends PO₄ groups"}, {"frequency_cm-1": 447, "symmetry": "Au", "relative_intensity": 15, "raman_active": false, "kinetic_energy": "O 97%", "motion": "bends PO₄ groups"}, {"frequency_cm-1": 453, "symmetry": "Ag", "relative_intensity": null, "raman_active": true, "kinetic_energy": "O 94%", "motion": "bends PO₄ groups"}, {"frequency_cm-1": 521, "symmetry": "Au", "relative_intensity": 31, "raman_active": false, "kinetic_energy": "O 95%", "motion": "stretches In–O"}, {"frequency_cm-1": 543, "symmetry": "Au", "relative_intensity": 15, "raman_active": false, "kinetic_energy": "O 67%, P 32%", "motion": "bends PO₄ groups"}, {"frequency_cm-1": 571, "symmetry": "Ag", "relative_intensity": null, "raman_active": true, "kinetic_energy": "O 79%, P 20%", "motion": "bends PO₄ groups"}, {"frequency_cm-1": 579, "symmetry": "Au", "relative_intensity": 17, "raman_active": false, "kinetic_energy": "O 74%, P 25%", "motion": "bends PO₄ groups"}, {"frequency_cm-1": 594, "symmetry": "Ag", "relative_intensity": null, "raman_active": true, "kinetic_energy": "O 79%, P 20%", "motion": "bends PO₄ groups"}, {"frequency_cm-1": 597, "symmetry": "Au", "relative_intensity": 17, "raman_active": false, "kinetic_energy": "O 75%, P 24%", "motion": "bends PO₄ groups"}, {"frequency_cm-1": 603, "symmetry": "Ag", "relative_intensity": null, "raman_active": true, "kinetic_energy": "O 78%, P 21%", "motion": "bends PO₄ groups"}, {"frequency_cm-1": 636, "symmetry": "Ag", "relative_intensity": null, "raman_active": true, "kinetic_energy": "O 95%", "motion": "stretches In–O"}, {"frequency_cm-1": 953, "symmetry": "Au", "relative_intensity": 12, "raman_active": false, "kinetic_energy": "O 95%", "motion": "stretches P–O"}, {"frequency_cm-1": 965, "symmetry": "Ag", "relative_intensity": null, "raman_active": true, "kinetic_energy": "O 95%", "motion": "stretches P–O"}, {"frequency_cm-1": 979, "symmetry": "Au", "relative_intensity": 78, "raman_active": false, "kinetic_energy": "O 64%, P 36%", "motion": "stretches P–O antisymmetrically"}, {"frequency_cm-1": 980, "symmetry": "Ag", "relative_intensity": null, "raman_active": true, "kinetic_energy": "O 60%, P 40%", "motion": "stretches P–O antisymmetrically"}, {"frequency_cm-1": 999, "symmetry": "Ag", "relative_intensity": null, "raman_active": true, "kinetic_energy": "O 58%, P 42%", "motion": "stretches P–O antisymmetrically"}, {"frequency_cm-1": 1022, "symmetry": "Au", "relative_intensity": 100, "raman_active": false, "kinetic_energy": "O 59%, P 41%", "motion": "stretches P–O antisymmetrically"}, {"frequency_cm-1": 1060, "symmetry": "Ag", "relative_intensity": null, "raman_active": true, "kinetic_energy": "O 59%, P 41%", "motion": "stretches P–O antisymmetrically"}, {"frequency_cm-1": 1062, "symmetry": "Au", "relative_intensity": 79, "raman_active": false, "kinetic_energy": "O 61%, P 39%", "motion": "stretches P–O antisymmetrically"}]}, "structure": {"cell": {"a": 5.259, "b": 6.368, "c": 6.832, "alpha": 107.64, "beta": 109.26, "gamma": 95.76}, "sites": [["In", "2i", 0.0693, 0.2878, 0.0127], ["In", "2i", 0.3332, 0.8689, 0.7297], ["P", "2i", 0.334, 0.3195, 0.6042], ["O", "2i", 0.1014, 0.3064, 0.3896], ["O", "2i", 0.2085, 0.1752, 0.7112], ["O", "2i", 0.2559, 0.9865, 0.0359], ["O", "2i", 0.4216, 0.7674, 0.4375], ["O", "2i", 0.4434, 0.5639, 0.7749]], "relaxed_in": "r²SCAN", "starting_structure": "a measured one from the Crystallography Open Database"}, "ground_state": {"method": "r²SCAN", "program": "dft", "energy_above_hull_meV_per_atom": 0, "magnetic_order": "none"}, "notes_on_the_results": {"notes": ["The Born charges, as means over directions and each element's atoms, are 3.28 for In, 3.64 for P and −2.04 for O."]}, "run_times": {"this_property": ["r²SCAN DFPT Γ-point phonons, permittivity and Born charges with their ground state (16 atoms, 80 k-points, 80-point k-mesh for the density and further k-points of its own for the field's response): 50 s on 16 vCPUs (AMD EPYC)."]}}